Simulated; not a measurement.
{"reaction": "[Fe(H₂O)₆]³⁺ + C₅HF₆O₂⁻ ⇌ [Fe(C₅HF₆O₂)(H₂O)₄]²⁺ + 2 H₂O", "what": "Binding of C₅HF₆O₂⁻, to give Fe(III) with 1 × hexafluoroacetylacetonate, at a net charge of +2", "ligand": {"name": "hexafluoroacetylacetonate", "as_a_neutral_molecule": "C₅H₂F₆O₂", "SMILES_without_its_movable_protons,_and_with_its_donors_numbered": "FC(F)(F)C(=[O:1])[CH-:3]C(C(F)(F)F)=[O:2]"}, "about": "An equilibrium in water at 25 °C and infinite dilution, of the sort that decides what wet etches, cleans and polishes dissolve and keep in solution. A complex here has one central atom, and is given in its lowest form found, with whatever number of bound waters that has. Ions and ligands are crossed to fill series, so many of these species would really precipitate, polymerise or react further, or form too slowly to be seen, and none of that is considered.", "series": ["Binding of C₅HF₆O₂⁻, to give M(III) with 1 × hexafluoroacetylacetonate, at a net charge of +2", "Binding of L, with a charge of −1, to give Fe(III) with 1 × L, at a net charge of +2", "Binding of C₅HF₆O₂⁻, to give Fe(III) with n × hexafluoroacetylacetonate, at a net charge of +3 − n"], "method": {"solvent": "There are two models of the water, both inside a continuum. The fuller one gives each solute 12 explicit outer waters, beyond any that are bound to its centre. The other has no outer waters. The continuum has no hydrogen bonds, and hydrates small or highly charged ions too weakly, so without outer waters a reaction that neutralises charge is often too favourable by many powers of ten.", "structures": "The learned potential OrbMol-v2, with a cheap continuum and corrections from DFT, searched the number of bound waters, the donors, the protons' places, the shape and the conformation. The lowest forms were then relaxed in B3LYP-D4 by PySCF, in C-PCM water with SMD's radii, with def2-SVP on H to F, def2-TZVP on heavier atoms (less the main groups' f functions), and diffuse functions on N, chalcogens and halogens. They were ranked by their free energy in ωB97M-V, the main method, less 8 kJ/mol for each bound water, which is our estimate of its gain from outer waters. The lowest was given outer waters, as were any close second and any likely form with one or two more bound waters, which may last only among outer ones. The lowest of those was then taken, by that method and the potential's vibrations, or by DFT's own where those were in doubt. It's used in every method. The model with no outer waters uses the form from which that cluster was begun, which needn't be its own lowest. Except under its clusters, a species is described below as it is with no outer waters.", "outer_waters": "The learned potential searched about 250 arrangements of the outer waters on that form, and B3LYP-D4 relaxed the whole of the likeliest cluster in which the solute keeps its protons and ligands. Its vibrations are from one-sided differences of DFT's forces, less the potential's estimate of their anharmonic error. A solute X has the chemical potential of X(H₂O)₁₂, less that of (H₂O)₁₂ at a twelfth of the liquid's concentration. One minimum so stands for the liquid's many arrangements. Bound waters may come off as it relaxes, which leaves more than 12 outer ones, and those further ones are subtracted at water's own chemical potential. The solute's conformation isn't searched again among the waters, so it may keep an inner hydrogen bond that they would really open. A free ligand, or an ion with only water's ligands, usually has the mean of two or three independent searches. Any CCSD(T) value with outer waters is ωB97M-V's, plus what CCSD(T) changes in the reaction without them, in which each proton is for this counted as H₃O⁺ less H₂O. There is none if a species has another form among the waters.", "free_energies": "All methods share the terms for nuclear motion: a rigid rotor with B3LYP-D4's unscaled harmonic vibrations, from differences of its forces, with Grimme's free-rotor entropy for modes under about 100 cm⁻¹. Small imaginary wavenumbers, which waters' nearly free turns often give, count as real. The terms include the spin's multiplicity and the symmetry number, which for a complex and its clusters is that of its donors on the nearest ideal polyhedron, halved if it's chiral and its ligand isn't. A linear complex has the whole molecule's, if that is larger. Other forms, conformers and orbital degeneracy aren't counted. Solutes are at 1 mol/L, and water is the pure liquid.", "stand_ins": "So it searched again, with a closed-shell element standing in for the centre, for the forms of [Fe(C₅HF₆O₂)(H₂O)₄]²⁺. DFT relaxed both results with the real element, and the second was taken if it was clearly lower or a new form.", "energies": "Final energies are single points by PySCF, in the def2-TZVPD basis with density fitting, in SMD's continuum of water at 25 °C, with SMD18's radii for Br and I and at least 2 Å for each metal. Elements past Kr have def2's scalar-relativistic core potentials, and there is no other relativity, no spin–orbit coupling and no counterpoise correction. The second continuum is C-PCM, with 1.2 times the van der Waals radii (1.32 Å for H, and at least 2.4 Å for metals) and no surface tensions. The values in a vacuum are on the same structures. There most ions with two or more negative charges don't bind their last electrons, which only the basis holds in. Open shells are unrestricted. Several fillings of the centre's open shell were tried where its levels lie close.", "water": "With outer waters, a water molecule's chemical potential is the step from (H₂O)₁₂ to (H₂O)₁₃, by the means of about 16 searches of each. Without them, it's that of one molecule in the continuum, at 55.34 mol/L.", "properties": "Charges, spins and Wiberg's bond orders are of ωB97M-V's orbitals in SMD, in intrinsic atomic orbitals that are built on the free atoms' Hartree–Fock orbitals. The frontier levels are that calculation's too, where the lowest empty one is often a diffuse state, and the dipole is about the centre of mass.", "tests": "Of 464 species that were searched again with twice the starts, 13 came out over 14 kJ/mol lower with outer waters, which is 2.5 powers of ten in a constant, and 13 as much higher. The largest fall was 25 kJ/mol. Of 925 searches of outer waters on ions that had several, 1 ended over 25 kJ/mol above their middle one, or the lower of two. Such a stray is left out, but wouldn't be noticed in a complex with a ligand, which nearly always has only one. In 189 reactions with no outer waters, ωB97M-V/def2-QZVPPD was 2.9 kJ/mol from the main method on average (4.2% of their free energies' mean size). In 189 reactions with no outer waters, ωB97M-V by Psi4 was 0.9 kJ/mol from the main method on average (1.3% of their free energies' mean size).", "runs": "The runs below include those on rival forms, whose warnings needn't apply to the forms that are used."}, "results": [{"model": "with 12 outer waters", "equation": "[Fe(H₂O)₆]³⁺ + C₅HF₆O₂⁻ ⇌ [Fe(C₅HF₆O₂)(H₂O)₄]²⁺ + 2 H₂O", "known_error": "Against 553 binding constants that were measured, or follow from measured constants, ωB97M-V's values with 12 outer waters were 2.5 powers of ten off on average (50% of their mean size), with a mean error of +1.8. The other methods' average misses were: PBE0-D3(BJ) 3.3, r²SCAN-D4 2.9, CCSD(T) 2.5 (on 131). Between like-charged cases that differ only in the ion or the ligand, the 2741 changes were off by 67% of their measured mean size, and 92% of the 1754 of a power of ten or more had the right sign. Within one oxidation state, the 2708 changes were off by 67% of their measured mean size, and 92% of the 1736 of a power of ten or more had the right sign. The check of ωB97M-V, whose marks were 2 powers of ten, 50% and 85%, was missed. For the 172 with a ligand that we class, like this one, as binding by two donors, the mean error was +2.3, with a standard deviation of 1.8. For the 51 with this case's charges, the mean error was +0.3, with a standard deviation of 2.1. For the 19 with this ion, the mean error was +2.4, with a standard deviation of 4.2. Too few have this ligand to give an error for those.", "scatter": "Independent searches of one solute's outer waters scatter by about 6 kJ/mol, which here is a standard deviation of about 1.3 in the value.", "log₁₀ K of binding": {"ωB97M-V": 4.6, "PBE0-D3(BJ)": 6.0, "r²SCAN-D4": 5.9}, "agreement": "The 3 methods agree in sign, and span 1.4, or 30% of ωB97M-V's value. They share the structures and the model of the water, whose errors aren't in that spread."}, {"model": "with no outer waters", "equation": "[Fe(H₂O)₆]³⁺ + C₅HF₆O₂⁻ ⇌ [Fe(C₅HF₆O₂)(H₂O)₄]²⁺ + 2 H₂O", "known_error": "Against 553 binding constants that were measured, or follow from measured constants, ωB97M-V's values with no outer waters were 9.3 powers of ten off on average (185% of their mean size), with a mean error of +9.3. The other methods' average misses were: PBE0-D3(BJ) 10.0, r²SCAN-D4 10.1, LC-ωPBE-D3(BJ) 10.4, CCSD(T) 9.1 (on 188). Between like-charged cases that differ only in the ion or the ligand, the 2741 changes were off by 121% of their measured mean size, and 93% of the 1754 of a power of ten or more had the right sign. Within one oxidation state, the 2708 changes were off by 120% of their measured mean size, and 93% of the 1736 of a power of ten or more had the right sign. The check of ωB97M-V, whose marks were 2 powers of ten, 50% and 85%, was missed. For the 172 with a ligand that we class, like this one, as binding by two donors, the mean error was +9.8, with a standard deviation of 4.6. For the 51 with this case's charges, the mean error was +10.5, with a standard deviation of 5.4. For the 19 with this ion, the mean error was +18.2, with a standard deviation of 9.7. Too few have this ligand to give an error for those.", "log₁₀ K of binding": {"ωB97M-V": 12.2, "PBE0-D3(BJ)": 13.0, "r²SCAN-D4": 13.5, "LC-ωPBE-D3(BJ)": 12.9}, "agreement": "The 4 methods agree in sign, and span 1.3, or 11% of ωB97M-V's value. They share the structures and the model of the water, whose errors aren't in that spread.", "in_another_continuum": {"ωB97M-V in C-PCM": 17.6}}], "free_energy's_parts_kJ_per_mol": {"ωB97M-V energy in a vacuum": -1213.1, "ωB97M-V SMD solvation": 1156.3, "B3LYP-D4 nuclear motion, with spin and symmetry": -12.9, "total with no outer waters": -69.7, "ωB97M-V change to the model with outer waters": 43.6, "total with 12 outer waters": -26.1}, "species": [{"species": "[Fe(H₂O)₆]³⁺", "spin": "sextet", "spins_tried": ["sextet"], "ωB97M-V_⟨S²⟩": 8.754, "coordination_number": 6, "shape": "octahedral", "bonds_to_the_centre": [{"donor": "H₂O", "B3LYP-D4_lengths_Å": [2.031, 2.032, 2.033, 2.034, 2.035, 2.036], "ωB97M-V_bond_orders": [0.27, 0.26, 0.27, 0.27, 0.27, 0.27]}], "ωB97M-V_charges_e": {"Fe": 2.03, "H₂O, on average": 0.16}, "ωB97M-V_spin_on_the_centre": 4.42, "most_positive_proton": {"on": "O", "ωB97M-V_charge_e": 0.46, "B3LYP-D4_bond_length_Å": 0.974}, "ωB97M-V_levels_eV": {"highest filled": -12.939, "lowest empty": -2.692}, "ωB97M-V_dipole_D": 3.85, "ωB97M-V_SMD_solvation_energy_kJ_per_mol": -1959.8, "B3LYP-D4_zero_point_energy_kJ_per_mol": 389.2, "symmetry_number": 24, "searched": {"relaxations by the learned potential": 264, "constitutions ranked by DFT": 7, "forms that DFT began to relax": 4}, "its_clusters_with_outer_waters": [{"hydrogen_bonds_given_to_the_outer_waters": 12, "hydrogen_bonds_taken_from_them": 2, "ωB97M-V_charge_on_them_e": 1.03, "B3LYP-D4_bonds_to_the_centre_Å": {"H₂O": [2.023, 2.024, 2.038, 2.044, 2.055, 2.057]}, "ωB97M-V_chemical_potential_less_that_with_no_outer_waters_kJ_per_mol": -102.1}, {"hydrogen_bonds_given_to_the_outer_waters": 12, "hydrogen_bonds_taken_from_them": 1, "ωB97M-V_charge_on_them_e": 1.04, "B3LYP-D4_bonds_to_the_centre_Å": {"H₂O": [2.01, 2.022, 2.025, 2.03, 2.066, 2.083]}, "ωB97M-V_chemical_potential_less_that_with_no_outer_waters_kJ_per_mol": -101.3}, {"hydrogen_bonds_given_to_the_outer_waters": 12, "hydrogen_bonds_taken_from_them": 1, "ωB97M-V_charge_on_them_e": 1.06, "B3LYP-D4_bonds_to_the_centre_Å": {"H₂O": [2.021, 2.022, 2.025, 2.046, 2.066, 2.074]}, "ωB97M-V_chemical_potential_less_that_with_no_outer_waters_kJ_per_mol": -102.6}]}, {"species": "C₅HF₆O₂⁻", "spin": "singlet", "ωB97M-V_most_negative_donor's_charge_e": -0.64, "ωB97M-V_levels_eV": {"highest filled": -8.718, "lowest empty": 0.54}, "ωB97M-V_dipole_D": 7.58, "ωB97M-V_SMD_solvation_energy_kJ_per_mol": -195.6, "B3LYP-D4_zero_point_energy_kJ_per_mol": 166.1, "symmetry_number": 1, "searched": {"relaxations by the learned potential": 176, "constitutions ranked by DFT": 1, "forms that DFT began to relax": 5}, "its_clusters_with_outer_waters": [{"hydrogen_bonds_given_to_the_outer_waters": 0, "hydrogen_bonds_taken_from_them": 4, "ωB97M-V_charge_on_them_e": -0.23, "ωB97M-V_chemical_potential_less_that_with_no_outer_waters_kJ_per_mol": 13.3}, {"hydrogen_bonds_given_to_the_outer_waters": 0, "hydrogen_bonds_taken_from_them": 4, "ωB97M-V_charge_on_them_e": -0.21, "ωB97M-V_chemical_potential_less_that_with_no_outer_waters_kJ_per_mol": 20.0}, {"hydrogen_bonds_given_to_the_outer_waters": 0, "hydrogen_bonds_taken_from_them": 4, "ωB97M-V_charge_on_them_e": -0.23, "ωB97M-V_chemical_potential_less_that_with_no_outer_waters_kJ_per_mol": 8.4}]}, {"species": "[Fe(C₅HF₆O₂)(H₂O)₄]²⁺", "spin": "sextet", "spins_tried": ["sextet"], "ωB97M-V_⟨S²⟩": 8.755, "coordination_number": 6, "shape": "octahedral", "opposite_each_other": ["H₂O and H₂O", "H₂O and carbonyl O of C₅HF₆O₂", "H₂O and carbonyl O of C₅HF₆O₂"], "bonds_to_the_centre": [{"donor": "carbonyl O of C₅HF₆O₂", "B3LYP-D4_lengths_Å": [1.977, 2.001], "ωB97M-V_bond_orders": [0.34, 0.31]}, {"donor": "H₂O", "B3LYP-D4_lengths_Å": [2.048, 2.055, 2.059, 2.06], "ωB97M-V_bond_orders": [0.24, 0.24, 0.25, 0.25]}], "ωB97M-V_charges_e": {"Fe": 1.97, "C₅HF₆O₂": -0.57, "H₂O, on average": 0.15}, "ωB97M-V_spin_on_the_centre": 4.37, "most_positive_proton": {"on": "O", "ωB97M-V_charge_e": 0.456, "B3LYP-D4_bond_length_Å": 0.974}, "ωB97M-V_levels_eV": {"highest filled": -10.28, "lowest empty": -2.509}, "ωB97M-V_dipole_D": 26.78, "ωB97M-V_SMD_solvation_energy_kJ_per_mol": -937.5, "B3LYP-D4_zero_point_energy_kJ_per_mol": 431.4, "symmetry_number": 2, "searched": {"relaxations by the learned potential": 660, "constitutions ranked by DFT": 49, "forms that DFT began to relax": 18}, "other_forms": [{"form": "[Fe(C₅HF₆O₂)(H₂O)₅]²⁺", "spin": "sextet", "shape": "octahedral", "donors": {"carbonyl O of C₅HF₆O₂": 1, "H₂O": 5}, "free_energy_above_it_with_no_outer_waters_kJ_per_mol": {"ωB97M-V": 26.9, "PBE0-D3(BJ)": 25.9, "r²SCAN-D4": 22.9, "LC-ωPBE-D3(BJ)": 28.9}}], "B3LYP-D4_harmonic_wavenumbers_cm⁻¹": "24 26 30 37 71 82 91 100 102 111 122 129 138 142 155 157 162 181 202 237 249 253 273 278 311 320 332 351 353 368 389 406 425 431 475 511 514 527 594 597 632 643 647 662 662 742 744 766 824 849 965 1111 1114 1118 1151 1173 1187 1243 1371 1432 1567 1568 1570 1576 1589 1656 3266 3712 3714 3716 3722 3791 3794 3795 3803", "B3LYP-D4_atoms_Å": "Fe 0.000 0.000 0.000; F -4.316 0.542 1.776; C -4.266 -0.009 0.552; F -4.492 0.963 -0.346; F -5.256 -0.902 0.458; C -2.876 -0.633 0.309; O -1.939 0.218 0.318; C -2.753 -2.008 0.110; C -1.491 -2.569 -0.118; C -1.352 -4.089 -0.349; F -2.515 -4.738 -0.241; F -0.495 -4.613 0.540; F -0.859 -4.317 -1.578; O -0.391 -1.955 -0.174; H -3.635 -2.642 0.130; O 1.952 -0.490 -0.380; O 0.427 2.003 0.171; O -0.294 0.331 -2.011; O 0.335 -0.143 2.027; H 2.257 -1.394 -0.189; H -0.403 0.083 2.620; H -1.154 0.696 -2.285; H 0.706 2.512 -0.610; H 1.136 0.263 2.403; H 0.391 0.806 -2.515; H 0.937 2.330 0.932; H 2.658 0.120 -0.102", "its_clusters_with_outer_waters": [{"hydrogen_bonds_given_to_the_outer_waters": 8, "hydrogen_bonds_taken_from_them": 1, "ωB97M-V_charge_on_them_e": 0.74, "B3LYP-D4_bonds_to_the_centre_Å": {"carbonyl O of C₅HF₆O₂": [2.031, 2.054], "H₂O": [1.989, 2.023, 2.046, 2.052]}, "ωB97M-V_chemical_potential_less_that_with_no_outer_waters_kJ_per_mol": -62.6}], "the_first_cluster's_B3LYP-D4_atoms_Å": "Fe 0.000 0.000 0.000; F -4.293 -0.812 1.857; C -4.191 -1.031 0.535; F -4.656 0.062 -0.094; F -4.991 -2.057 0.224; C -2.715 -1.276 0.151; O -1.976 -0.282 0.376; C -2.335 -2.514 -0.376; C -1.001 -2.750 -0.725; C -0.590 -4.136 -1.268; F -1.617 -4.986 -1.384; F 0.320 -4.694 -0.449; F -0.021 -4.008 -2.479; O -0.034 -1.948 -0.650; H -3.076 -3.296 -0.508; O 1.899 -0.077 -0.587; O 0.131 1.944 0.624; O -0.676 0.707 -1.804; O 0.300 -0.554 1.922; H 2.402 -0.945 -0.462; H -0.407 -0.210 2.551; H -1.420 1.366 -1.667; H 0.171 2.667 -0.071; H 1.192 -0.388 2.355; H 0.015 1.176 -2.342; H 0.826 2.152 1.317; H 2.522 0.665 -0.334; O 3.638 1.754 0.216; H 3.986 2.431 -0.384; H 3.181 2.228 0.949; O 1.198 2.136 -3.136; H 2.108 1.825 -3.000; H 1.107 2.263 -4.094; O -1.637 0.406 3.455; H -1.320 0.809 4.278; H -2.007 1.153 2.924; O 2.583 -0.066 3.144; H 3.407 -0.302 2.656; H 2.641 -0.471 4.043; O -2.777 4.922 2.833; H -2.573 5.655 2.231; H -2.223 5.089 3.612; O 4.722 -0.473 1.453; H 4.558 0.370 0.970; H 5.654 -0.462 1.716; O 3.341 -2.213 -0.150; H 3.949 -1.752 0.476; H 2.863 -2.865 0.385; O -2.419 2.416 1.701; H -1.495 2.353 1.382; H -2.503 3.313 2.098; O 2.069 2.438 2.338; H 2.269 1.598 2.826; H 2.032 3.153 2.990; O 0.106 3.818 -1.246; H 0.587 3.403 -1.998; H 0.545 4.664 -1.070; O -2.475 2.620 -1.259; H -1.759 3.286 -1.282; H -2.670 2.523 -0.304; O 2.697 -1.214 5.624; H 2.716 -0.576 6.355; H 1.919 -1.766 5.804"}], "run_times": ["a search by a learned potential (OrbMol-v2, with a cheap continuum), with single points by B3LYP-D4 in C-PCM water in PySCF, 3 runs (3 to 22 atoms): 18 to 140 s each on 8 vCPUs (AMD EPYC, Intel Xeon).", "relaxation of the likeliest forms by B3LYP-D4 in C-PCM water, in PySCF, 2 runs (14 to 22 atoms): 308 to 554 s each on 8 vCPUs (AMD EPYC).", "a search by a learned potential (OrbMol-v2, with a cheap continuum), with single points and forces by B3LYP-D4 in C-PCM water in PySCF (22 atoms): 166 s on 8 vCPUs (AMD EPYC).", "relaxation of the likeliest forms by B3LYP-D4 in C-PCM water, in PySCF (3 atoms): 17 s on 4 vCPUs (AMD EPYC).", "vibrations by B3LYP-D4 in C-PCM water, in PySCF (3 atoms): 5 s on 4 vCPUs (AMD EPYC).", "def2-TZVPD single points in PySCF, in four functionals in SMD water, and in ωB97M-V also in C-PCM and a vacuum, 6 runs (3 to 22 atoms): 11 to 854 s each on 4 vCPUs (AMD EPYC).", "vibrations by B3LYP-D4 in C-PCM water, in PySCF, 2 runs (14 to 19 atoms): 216 to 302 s each on 16 vCPUs (AMD EPYC, Intel Xeon).", "a search of outer waters by a learned potential (OrbMol-v2, with a cheap continuum), 8 runs (50 to 63 atoms): 500 to 1,110 s each on 32 vCPUs (AMD EPYC, Intel Xeon).", "relaxation with outer waters by B3LYP-D4 in C-PCM water, in PySCF, 7 runs (50 to 55 atoms): 857 to 1,689 s each on 16 vCPUs (AMD EPYC, Intel Xeon).", "vibrations with outer waters by B3LYP-D4 in C-PCM water, in PySCF, 21 runs (50 to 63 atoms): 1,480 to 4,236 s each on 32 vCPUs (AMD EPYC, Intel Xeon).", "def2-TZVPD single points in PySCF, in three functionals in SMD water, 3 runs (55 atoms): 1,292 to 1,897 s each on 16 vCPUs (AMD EPYC).", "def2-TZVPD single points in PySCF, in three functionals in SMD water, 3 runs (50 atoms): 934 to 1,006 s each on 32 vCPUs (AMD EPYC, Intel Xeon).", "a search by a learned potential (OrbMol-v2, with a cheap continuum), with single points and forces by B3LYP-D4 in C-PCM water in PySCF, 2 runs (33 atoms): 1,369 to 1,425 s each on 16 vCPUs (AMD EPYC).", "relaxation of the likeliest forms by B3LYP-D4 in C-PCM water, in PySCF, 2 runs (30 atoms): 2,915 to 3,342 s each on 16 vCPUs (AMD EPYC).", "a search by a learned potential (OrbMol-v2, with a cheap continuum and a closed-shell stand-in for the centre), with single points and forces by B3LYP-D4 in C-PCM water in PySCF (30 atoms): 1,077 s on 16 vCPUs (AMD EPYC).", "def2-TZVPD single points in PySCF, in four functionals in SMD water, and in ωB97M-V also in C-PCM and a vacuum, 6 runs (27 to 30 atoms): 1,768 to 2,715 s each on 8 vCPUs (AMD EPYC).", "vibrations by B3LYP-D4 in C-PCM water, in PySCF, 2 runs (27 to 30 atoms): 1,165 to 1,621 s each on 32 vCPUs (AMD EPYC, Intel Xeon).", "relaxation with outer waters by B3LYP-D4 in C-PCM water, in PySCF (63 atoms): 2,354 s on 32 vCPUs (AMD EPYC).", "def2-TZVPD single points in PySCF, in three functionals in SMD water (63 atoms): 1,705 s on 60 vCPUs (Intel Xeon)."]}